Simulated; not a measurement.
{"formula": "BiScIrO6", "space_group": "P-31c", "property": "magnetocrystalline anisotropy and orbital moments", "method": {"name": "r²SCAN with spin–orbit coupling, in the projected form, by second variation", "program": "dft", "known_error": "Our tests hardly cover such a crystal, and so don't give its error. r²SCAN has no unique form for spins that can tilt. On 60 random magnets with small cells, in the DFT code but with older PAW data and coarser k-meshes, the spin–orbit part in its multicollinear form, which we trust less, differed from the projected form's by a median of 21%, and had the other sign for 6. In the projected form, second variation came within 10% of self-consistent runs for 56 of the 58 of those that had both."}, "notes": ["These values belong to the calculated collinear order, which may well not be the real one, and another order would have others.", "With so heavy an element, second variation can be a third off a self-consistent result.", "With 4d and 5d ions we have set three insulators against measurements, whose sizes are uncertain by a factor of two or three. For SrRu₂O₆ and NaOsO₃ r²SCAN gave the measured easy axis, but a smaller size, by up to about five times, or fifteen with canting left out. For (NH₄)₂ReF₆, with rubidium standing in for its ammonium, it gave about twice the size that a powder's susceptibility suggests, and the other sign.", "The anisotropy is for 0 K, and includes the dipolar energy. We haven't tested the orbital moments against measurements.", "The remaining notes are on the crystal's structure and ground state.", "The magnetic orders were compared without spin–orbit coupling, which is strong on Ir, and can change which is lowest.", "r²SCAN can choose the wrong magnetic order, or give one to a crystal that really has none."], "caution": "The crystal's structure or ground state is in some doubt; see the notes after the results.", "structure": {"cell": {"a": 5.291, "c": 9.725}, "sites": [["Bi", "2b", 0, 0, 0], ["Sc", "2c", "1/3", "2/3", 0.25], ["Ir", "2d", "2/3", "1/3", 0.25], ["O", "12i", 0.0223, 0.3736, 0.6384]], "relaxed_in": "r²SCAN", "starting_structure": "a calculated one from the Alexandria database"}, "values": {"anisotropy_constant_MJ_per_m3": 4.16, "anisotropy_energy_meV_per_magnetic_atom": 3.1, "easy_axis": "[0.41 0 1]", "hard_axis": "[120]", "direction_is_clear_of_the_known_error": null, "orbital_moments_μB": {"spins along [0.41 0 1]": {"Ir": -0.002, "O": 0.01}, "spins along [1 0 −0.12]": {"Ir": -0.009, "O": 0.01}}}, "ground_state": {"method": "r²SCAN", "program": "dft", "energy_above_hull_meV_per_atom": 39, "magnetic_order": "antiferromagnetic"}, "notes_on_the_results": {"notes": ["In the calculated order, spins are opposed in 2/3 of the Ir–Ir pairs at 5.29 Å and in 1/3 at 5.74 Å. The real crystal's pattern can be another.", "These values may be far off, even in sign, since it is an insulator whose Ir has a d orbital of the minority spin that is 55% full.", "Spin–orbit coupling is added to the collinear state by second variation. In r²SCAN the spin moments within atomic spheres are Ir ±1.05, O ±0.15 μB.", "The easiest direction comes out as [0.41 0 1]. Spins along [1 0 −0.12] cost 3.06 meV per magnetic atom more, and along [120], the hardest, 5.64. The barrier between the first two is K = 4.16 MJ/m³, to within about 0.19 from the k-points and their smearing. The order has less symmetry than the crystal, and this is for the domain whose spins are reversed by the shortest step along [110] and kept by that along a.", "In meV per magnetic atom, the energy along [1 0 −0.12] less that along [0.41 0 1] is made of +3.07 from spin–orbit coupling in second variation and +0.00 from the dipolar fields between the atoms (without a sample's shape). Half the change in each element's spin–orbit energy is Bi −0.49, Sc +0.03, Ir +2.89, O +0.04. That splits what two elements cause together equally between them, and would add up to the first part if second order were exact.", "Orbital moments are means over a site's atoms, projected on orthogonalised (Löwdin) atomic orbitals, in second variation, and positive where parallel to the atom's spin.", "The dipolar part is summed over the spin density of the run without spin–orbit coupling. It leaves out each atom's field on itself, taking an atom to be all the points that lie nearest to it.", "In its projected form, r²SCAN sees the spin density only along the direction that is being tested, so a tilt of the spins away from that direction has no exchange field.", "The finest k-mesh has 672 points, with a smearing of 0.1 eV. The directions are compared by their free energies at that smearing. The PAW data and the cutoff, of 627 eV, are the defaults of the DFT code.", "The remaining notes are on the crystal's structure and ground state.", "Without a U, the gap in r²SCAN of a compound with moments on an open d shell can be several times too narrow."]}, "run_times": {"this_property": ["r²SCAN single point (36 atoms, 84 k-points, spin-polarised): 32 s on 16 vCPUs (Intel Xeon).", "NumPy and SciPy, dipolar sum over the spin density: 14 s on 16 vCPUs (Intel Xeon).", "r²SCAN single point with force-theorem magnetic anisotropy, continued from the converged state (36 atoms, 84 k-points, 672-point k-mesh for the non-self-consistent bands, spin-polarised): 8.5 min on 16 vCPUs (Intel Xeon).", "Together these used 2.5 vCPU-hours."]}}